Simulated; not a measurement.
{"formula": "C2H5KN3O4PS", "space_group": "P-1", "property": "band gap", "method": {"name": "HSE06, without phonons or spin–orbit coupling, but for the values that name the coupling", "program": "dft"}, "notes": ["HSE06's band edges were sought on its k-mesh, at points where the ground state's bands lie at or near their edges, and where its own levels pointed to a narrower gap. So a place that symmetry doesn't fix is usually taken from those bands, and is only rough.", "Coordinates of k are in the reciprocal axes of the conventional cell."], "values": {"band_gap_eV": 5.16, "gap_type": "indirect", "valence_top_at": "near k = (0.12, −0.03, 0.21)", "conduction_bottom_at": "zone-boundary point k = (0.5, 0, 0.5)", "least_direct_gap_eV": 5.19, "least_direct_gap_at": "near k = (0.29, 0.05, 0.44)", "band_gap_with_spin_orbit_eV": 5.16}, "structure": {"cell": {"a": 5.978, "b": 6.793, "c": 10.458, "alpha": 87.25, "beta": 78, "gamma": 77.06}, "sites": [["K", "2i", 0.0198, 0.1759, 0.1774], ["C", "2i", 0.2878, 0.498, 0.3558], ["C", "2i", 0.3309, 0.7847, 0.4787], ["P", "2i", 0.4289, 0.2651, 0.769], ["O", "2i", 0.19, 0.355, 0.3599], ["O", "2i", 0.259, 0.8829, 0.5814], ["O", "2i", 0.3878, 0.7945, 0.9157], ["O", "2i", 0.4078, 0.8861, 0.1632], ["N", "2i", 0.2163, 0.6408, 0.4538], ["N", "2i", 0.4698, 0.5202, 0.2588], ["N", "2i", 0.4767, 0.1942, 0.6109], ["H", "2i", 0.067, 0.6329, 0.5226], ["H", "2i", 0.3845, 0.8009, 0.0094], ["H", "2i", 0.3932, 0.0842, 0.5918], ["H", "2i", 0.4568, 0.9093, 0.8811], ["H", "2i", 0.4846, 0.5895, 0.8133], ["S", "2i", 0.0966, 0.3173, 0.8498]], "relaxed_in": "r²SCAN+rVV10", "starting_structure": "a calculated one from the Materials Project"}, "ground_state": {"method": "r²SCAN+rVV10", "program": "dft", "energy_above_hull_meV_per_atom": 83, "band_gap_eV": 4.24, "magnetic_order": "none"}, "notes_on_the_results": {"notes": ["Spin–orbit coupling doesn't change the gap in r²SCAN on this structure, and so is taken not to change HSE06's."], "on_the_method": {"known_error": "In our tests on crystals other than halides to which it gave 4 to 6 eV, HSE06 missed 14 measured band gaps by 0.4 eV on average, nearly always too narrow, and 28 edges of absorption by as much, either way."}}, "run_times": {"this_property": ["HSE06 single point with band energies (34 atoms, 18 k-points, bands at 8 k-points): 35 s on 16 vCPUs (AMD EPYC).", "r²SCAN single point, 2 runs (34 atoms): 8 s (30 k-points) and 23 s (108 k-points) on 16 vCPUs (AMD EPYC).", "r²SCAN single point with band energies, 2 runs (34 atoms, 30 k-points): 14 s (bands at 52 k-points) and 20 s (bands at 109 k-points) on 16 vCPUs (AMD EPYC).", "r²SCAN+SOC single point with band energies (34 atoms, 30 k-points, with a search for the band edges over many further k-points): 30 s on 16 vCPUs (AMD EPYC).", "Together these used 35 vCPU-minutes.", "Of these, the runs added for a study of the band edges with spin–orbit coupling (methods run: r²SCAN, r²SCAN+SOC) used 25 vCPU-minutes.", "A calculation may also rest on runs that weren't added for it."]}}